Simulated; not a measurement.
{"formula": "K4P2O6·4H2O", "space_group": "Cc", "property": "Bader charges", "method": {"name": "r²SCAN, with Bader's analysis of the density", "program": "our DFT code", "known_error": "In our tests on over 100 crystals, our DFT code's and VASP's mean charges of an element differed by 0.01 e in the median, and by about 0.3 e at most, in perchlorates, where our DFT code's match a calculation with all the electrons."}, "notes": ["Sites are numbered by element in the order of the structure's list, and are given only where an element's atoms differ by 0.05 e or more.", "A Bader charge is not an oxidation state: in a salt it's usually smaller, and in an alloy it also counts how the atoms share the space.", "Our own script averages the atoms' charges, and gives any maximum of the density on a bond between two like atoms of a non-metal or metalloid to those atoms.", "The remaining notes are on the crystal's structure and ground state.", "The gap in r²SCAN is typically 20 to 30% too narrow, by our tests."], "structure": {"cell": {"a": 8.094, "b": 12.28, "c": 11.721, "beta": 92.13}, "sites": [["K", "4a", 0, 0.0326, 0], ["K", "4a", 0.0088, 0.3752, 0.0642], ["K", "4a", 0.2375, 0.387, 0.7418], ["K", "4a", 0.3688, 0.1938, 0.0368], ["H", "4a", 0.0543, 0.4633, 0.4099], ["H", "4a", 0.1242, 0.1734, 0.8315], ["H", "4a", 0.1442, 0.1961, 0.5091], ["H", "4a", 0.1813, 0.1608, 0.6365], ["H", "4a", 0.196, 0.3801, 0.3917], ["H", "4a", 0.3045, 0.3535, 0.219], ["H", "4a", 0.4577, 0.4213, 0.1933], ["H", "4a", 0.4697, 0.2583, 0.3596], ["P", "4a", 0.1419, 0.1703, 0.2897], ["P", "4a", 0.2857, 0.0194, 0.2854], ["O", "4a", 0.0162, 0.1592, 0.3838], ["O", "4a", 0.0637, 0.182, 0.1699], ["O", "4a", 0.0874, 0.2316, 0.8831], ["O", "4a", 0.1593, 0.0676, 0.7408], ["O", "4a", 0.1729, 0.4507, 0.4276], ["O", "4a", 0.1922, 0.2215, 0.5824], ["O", "4a", 0.2651, 0.2638, 0.3185], ["O", "4a", 0.3444, 0.0089, 0.9079], ["O", "4a", 0.3446, 0.4072, 0.1628], ["O", "4a", 0.4248, 0.0369, 0.2037]], "relaxed_in": "r²SCAN", "starting_structure": "a measured one from the Crystallography Open Database"}, "values": {"mean_charges_e": {"K": 0.88, "H": 0.62, "P": 3.02, "O": -1.46}, "charges_of_unlike_sites_e": {"O1": -1.57, "O2": -1.57, "O3": -1.3, "O4": -1.55, "O5": -1.3, "O6": -1.29, "O7": -1.54, "O8": -1.56, "O9": -1.31, "O10": -1.57}, "mean_basin_volumes_Å3": {"K": 20.1, "H": 1.6, "P": 5.6, "O": 18.5}}, "ground_state": {"method": "r²SCAN", "program": "our DFT code", "energy_above_hull_meV_per_atom": 37, "magnetic_order": "none"}, "run_times": {"this_property": ["Our DFT code, r²SCAN single point with Bader charges (48 atoms, 75 k-points): 39 s on 16 vCPUs (AMD EPYC)."]}}